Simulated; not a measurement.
{"formula": "ZrIn", "space_group": "I4_1/amd", "property": "relaxed structure and formation energy", "method": {"name": "r²SCAN", "program": "dft", "known_error": "On alloys and other crystals with few anions or none in our tests, it missed measured formation enthalpies by 0.05 eV per atom and volumes by 1.5% on average. Its competing phases and elements may have used any of our builds. Put on one zero, their energies agreed within 0.13 meV per atom in nine of ten, but about one magnetic run in fifty ended in another state."}, "notes": ["A learned potential took the relaxation's first steps, and DFT finished it. No distortion of lower symmetry was looked for, except any that an order of spins or orbitals brings, so the crystal may be unstable against one.", "The hull is built from a list of measured and predicted phases of these elements, in the same method. Most of those were relaxed by a learned potential and then loosely by DFT, which in a few left the potential's cell as it was.", "In our tests the cohesive energies of 22 transition metals missed by 0.4 eV per atom on average, and a compound carries its elements' errors in proportion.", "The states at the Fermi level are averaged over about 0.1 eV.", "The formation energy is relative to ω-Zr (lower in r²SCAN than its usual form) and tetragonal In."], "values": {"formation_energy_eV_per_atom": -0.392, "energy_above_hull_meV_per_atom": 43, "cohesive_energy_eV_per_atom": 4.44, "band_gap_eV": 0.0, "states_at_fermi_level_per_eV_per_atom": 0.4, "unenhanced_sommerfeld_coefficient_mJ_per_K2_per_mol_of_atoms": 0.94, "density_g_per_cm3": 7.61, "volume_Å3_per_atom": 22.47, "magnetic_order": "none", "dimensions_of_bonding": 3, "is_polar": false, "nearest_neighbours_Å": {"Zr–In": 3.01}, "neighbours": {"Zr": "8 In (4 at 3.01 and 4 at 3.27 Å) and 4 Zr at 3.27 Å [cuboctahedron]", "In": "8 Zr (4 at 3.01 and 4 at 3.27 Å) and 4 In at 3.27 Å [cuboctahedron]"}, "lowest_mixture_of_other_formulas": [{"formula": "Zr2In3", "space_group": "P4/m", "share_of_atoms": 0.556, "formation_energy_eV_per_atom": -0.42, "structure_is_from": "Alexandria"}, {"formula": "Zr5In3", "space_group": "I4/mcm", "share_of_atoms": 0.444, "formation_energy_eV_per_atom": -0.375, "structure_is_by_analogy": true}], "energy_above_that_mixture_meV_per_atom": 8}, "structure": {"origin_choice": 2, "cell": {"a": 4.256, "c": 9.925}, "sites": [["Zr", "4a", 0, 0.75, 0.125], ["In", "4b", 0, 0.25, 0.375]], "relaxed_in": "r²SCAN", "before_relaxation": {"source": "a calculated one from the Alexandria database", "space_group": "I4_1/amd", "origin_choice": 2, "cell": {"a": 4.275, "c": 9.927}, "sites": [["Zr", "4a", 0, 0.75, 0.125], ["In", "4b", 0, 0.25, 0.375]]}}, "notes_on_the_results": {"notes": ["The crystal lies 43 meV per atom above another structure of this formula, one from the Materials Project in space group P4/mmm. That structure has a formation energy of −0.434 eV per atom and 21.9 Å³ per atom, and is listed with 2 atoms in its primitive cell. On its own mesh of k-points, that structure's gap is zero in r²SCAN.", "No lower state came from starting with parallel or opposed spins."]}, "run_times": {"relaxation_and_ground_state": ["The learned potential PET-MAD, first guess at the structure, which DFT may not use (4 atoms): 9 s on 4 vCPUs (AMD EPYC).", "r²SCAN single point, 10 runs: from 4 s (4 atoms, 400 k-points, light settings) to 12 s (8 atoms, 196 k-points, spin-polarised, light settings) on 4 vCPUs (AMD EPYC), summing to 69 s.", "r²SCAN single point, 3 runs (8 atoms, spin-polarised, light settings): from 7 s to 8 s (both of those: 256 k-points) on 16 vCPUs (AMD EPYC), summing to 22 s.", "r²SCAN relaxation (4 atoms, 400 k-points, 5 steps): 11 s on 4 vCPUs (AMD EPYC).", "r²SCAN relaxation (4 atoms, 3,087 k-points, 5 steps): 13 s on 16 vCPUs (AMD EPYC).", "r²SCAN single point with band energies (4 atoms, 512 k-points, bands at 210 k-points): 10 s on 4 vCPUs (AMD EPYC).", "Together these used 16 vCPU-minutes."]}}